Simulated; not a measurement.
{"formula": "NiPt", "space_group": "P4/mmm", "property": "orbital make-up of the electronic states", "method": {"name": "r²SCAN, with Löwdin's projections of the states", "program": "our DFT code", "known_error": "In our tests on 61 crystals, our DFT code and VASP agreed within 0.05 eV on a centre and 1 point on a share nine times in ten, but another choice of orbitals often changes a share by 10 to 60% of itself, and typically moves a centre by 0.1 eV, or by 0.3 for an early metal's d and 0.7 for a metal's p."}, "notes": ["Our DFT code projects the states on free atoms' orbitals, made orthogonal by Löwdin's method, and our own script averages over energy, so counts and shares are approximate.", "A shell's centre is the mean energy of the middle 80% of its filled states, over all its element's atoms, and its marks are the means around their 10% and 90% points. Its count includes its share of the bonds, so a formally empty shell has one too.", "Energies are from the Fermi level, and states are counted down to −12 eV. A shell may have gaps between its marks, so its centre is a mean and needn't be a level. Weight in a distant band can pull a mark far out, and the centre too.", "Densities of states are of both spins, and are converged to about 5%, except beside narrow peaks and in dips. Those at the Fermi level are averaged over about 0.1 eV, so beside a steep edge they take in its tail.", "The rest of the states lies in shells that aren't named, such as most elements' outer s, or in no orbital, as between the atoms. Most metals' empty p shells aren't projected on, so their neighbours' counts and shares take in part of that weight.", "These states are calculated without spin–orbit coupling, which would split Pt 5d.", "The remaining notes are on the crystal's structure and ground state.", "r²SCAN can give a metal moments that are too large, or that the real one lacks, and can choose the wrong order."], "caution": "The crystal's structure or ground state is in some doubt; see the notes after the results.", "structure": {"cell": {"a": 2.71, "c": 3.572}, "sites": [["Ni", "1a", 0, 0, 0], ["Pt", "1d", 0.5, 0.5, 0.5]], "relaxed_in": "r²SCAN", "starting_structure": "a calculated one from the Materials Project"}, "values": {"filled_shells": {"Ni 3d": {"electrons_per_atom": 8.7, "centre_eV": -2.05, "lower_mark_eV": -4.4, "upper_mark_eV": -0.5}, "Pt 5d": {"electrons_per_atom": 9.0, "centre_eV": -3.71, "lower_mark_eV": -6.0, "upper_mark_eV": -1.0}}, "states_at_the_fermi_level_per_eV_per_atom": 1.01, "mean_states_per_eV_per_atom_in_ranges_from_the_fermi_level": {"−1.5 to 0 eV": 1.68, "−0.3 to 0 eV": 1.16, "0 to 0.3 eV": 0.83, "0 to 1.5 eV": 0.62}, "shares_at_the_fermi_level_percent": {"Ni 3d": 64, "Pt 5d": 26, "the rest": 10}, "states_at_the_fermi_level_per_eV_per_atom_of_its_element": {"Ni 3d": 1.29, "Pt 5d": 0.51}}, "ground_state": {"method": "r²SCAN", "program": "our DFT code", "energy_above_hull_meV_per_atom": 0, "magnetic_order": "ferromagnetic"}, "notes_on_the_results": {"notes": ["Within 1.5 eV of the Fermi level the density of states, per eV and atom and averaged over about 0.1 eV, is highest (2.31) at −1.25 eV. Within 1.5 eV of the Fermi level it is lowest (0.22) at the upper end of that range.", "The remaining notes are on the crystal's structure and ground state.", "Learned potentials relaxed some other structures of this formula and put them higher, and DFT didn't calculate them, so one may still be lower."]}, "run_times": {"this_property": ["Our DFT code, r²SCAN single point with density of states (2 atoms, 1,690 k-points, 10,368-point k-mesh for the density of states, spin-polarised): 18 s on 4 vCPUs (AMD EPYC)."]}}